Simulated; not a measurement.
{"formula": "Mg3NiPd2Ga3", "space_group": "P-62m", "property": "plasma frequency and Fermi velocity", "method": {"name": "r²SCAN", "program": "The DFT code and BoltzTraP2 26.3.1", "known_error": "In our tests on 28 metals, its plasma frequencies missed the measured ones by 13% in the median and were mostly too high, most of all in the magnets Fe and FeSn, at 1.7 and 2.6 times the measured."}, "notes": ["BoltzTraP2 interpolated the bands from 2100 irreducible k-points. The sums over the Fermi surface are at 300 K, without spin–orbit coupling. The plasma frequency is Drude's, unscreened. All electrons are taken to have one mean free path λ, which isn't calculated. Correlations that make electrons heavier are left out."], "values": {"plasma_frequency_eV": 5.53, "rms_fermi_velocity_1e5_m_per_s": 7.51, "resistivity_times_mean_free_path_1e-16_ohm_m2": 12.9, "lowest_plasma_frequency_eV": 5.47, "highest_plasma_frequency_eV": 5.55, "resistivity_times_mean_free_path_along_best_axis_1e-16_ohm_m2": 12.1, "resistivity_times_mean_free_path_along_worst_axis_1e-16_ohm_m2": 13.4}, "structure": {"cell": {"a": 7.196, "c": 3.138}, "sites": [["Mg", "3f", 0.3863, 0, 0], ["Ni", "1a", 0, 0, 0], ["Pd", "2d", "1/3", "2/3", 0.5], ["Ga", "3g", 0.7324, 0, 0.5]], "relaxed_in": "r²SCAN", "starting_structure": "a calculated one from the Alexandria database"}, "ground_state": {"method": "r²SCAN", "program": "dft", "energy_above_hull_meV_per_atom": 38, "magnetic_order": "none"}, "notes_on_the_results": {"notes": ["The plasma frequency is 5.55 eV in the ab plane and 5.47 along c, with a root mean square of 5.53. On their own k-mesh, these sums have 0.32 states per eV and atom at the Fermi level.", "The resistivity times λ is 13.4 × 10⁻¹⁶ Ω m² in the ab plane and 12.1 along c, with a harmonic mean of 12.9."]}, "run_times": {"this_property": ["r²SCAN single point with band energies, 2 runs (9 atoms, 468 k-points): 18 s (bands at 64 k-points) and 24 s (bands at 132 k-points) on 4 vCPUs (AMD EPYC).", "r²SCAN single point with band energies, 8 runs (9 atoms, 468 k-points): from 13 s (bands at 315 k-points) to 34 s (bands at 1,050 k-points) on 16 vCPUs (AMD EPYC), summing to 2.8 min.", "BoltzTraP2, band interpolation and Boltzmann transport, 5 runs (9 atoms): from 12 s (5 bands, 64 irreducible k-points) to 56 s (6 bands, 2,100 irreducible k-points) on 4 vCPUs (AMD EPYC), summing to 2.0 min.", "Together these used 56 vCPU-minutes."]}}